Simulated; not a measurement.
{"material": "amorphous Ta₀.₉Si₀.₁O₁.₇₈N₀.₄₅ on GaN", "family": "amorphous insulators on GaN and silicon carbide", "design": {"channel": "GaN", "host": "Ta", "guest": "Si", "share": 0.1, "nitrogen": 0.2}, "what": "one periodic stack of amorphous Ta₀.₉Si₀.₁O₁.₇₈N₀.₄₅ and GaN(0001), with two interfaces", "formula": "Ga120Ta30H18N136O66Si3", "method": "Quenched from the melt with the learned potential PET-MAD, and partly relaxed in r²SCAN with the channel's inner planes held. The barriers use this stack's line-up, HSE06 edges for the channel, and dielectric-dependent PBE0 edges for the vibrating glass. The channel is two mirrored halves, whose backs are capped with hydrogen and face each other across a gap.", "check_against_measurements": {"summary": "Barriers for holes were compared with 18 photoemission values from three groups, mostly of simple oxides on GaN. A change of insulator within one group's values was 0.63 eV off, against 1.03 eV for predicting no change, but among the metal oxides alone it was hardly better than predicting no change. Barriers for electrons failed the same check (1.6 eV off, no better than no change), and oxynitrides, the interface's own dipole and the other properties are unchecked.", "properties": {"barrier for holes": {"bar": "missed, with an error in a change of 0.63 eV, where 0.5 was allowed and predicting no change gives 1.03", "least_change_taken_as_resolved": "0.65 eV"}}, "failed": {"barrier for electrons": "an error in a change of 1.63 eV, against a bar of 0.50 and 1.60 for predicting no change"}}, "known_limit": "Against 12 measured cases on GaN and SiC, ten of this method's conduction edges were within about 0.8 eV, as often high as low. MgO's was about 3 eV too low, and that of an oxide of Al and Ti 1.5 eV too high. So a change in the barrier for electrons between insulators was no better than predicting none.", "caveats": ["By our own rule, a cell is partly crystallised if its cations' strongest Bragg peak is over half a perfect crystal's. Glassy ones have 0.15 to 0.4 of it, and some lie between.", "The hybrid's gaps of these glasses can miss those of real films by about 2 eV either way. Silica's is 9.9 eV against a measured 8.9 (Afanas'ev and Stesmans, 2000), and MgO's barriers on GaN are 2.3 eV for holes and 0.1 for electrons, against a measured 1.2 and 2.8 (Supardan and colleagues, 2019)."], "against_photoemission": "This very pair wasn't compared. In the check's Ta₂O₅ on GaN, the insulator's conduction edge over the channel's valence edge is 0.78 eV above one group's measured value, and the barrier for holes is 0.44 eV above one group's measured value. Nitrogen moves the valence edge, and this design may miss by another amount.", "quench_ps": 13.8, "partly_crystallised": false, "strongest_bragg_peak_of_the_cations": 0.302, "barriers_ev": {"electrons": 1.083, "holes": 0.006}, "r2scan_gap_at_one_k_point_ev": 1.965, "largest_force_left_ev_angstrom": 0.08, "structure_from_learned_potential": {"lattice_angstrom": [[9.567, 5.524, 0.0], [-9.567, 5.524, 0.0], [0.0, 0.0, 46.16]], "sites_fractional": [["Ga", 0.0029, 0.5028, 0.6076], ["Ga", 0.1686, 0.8337, 0.6086], ["Ga", 0.0019, 0.0025, 0.6009], ["Ga", 0.1634, 0.3344, 0.6075], ["Ga", 0.3372, 0.6732, 0.6061], ["Ga", 0.3342, 0.167, 0.6066], ["Ga", 0.4918, 0.4999, 0.6104], ["Ga", 0.6665, 0.8331, 0.607], ["Ga", 0.5024, 0.0054, 0.6066], ["Ga", 0.6667, 0.3349, 0.608], ["Ga", 0.8295, 0.6704, 0.61], ["Ga", 0.8337, 0.1708, 0.6088], ["N", 0.167, 0.6685, 0.5933], ["N", 0.3327, 0.9998, 0.5928], ["N", 0.1682, 0.1699, 0.5932], ["N", 0.3294, 0.501, 0.594], ["N", 0.5043, 0.8389, 0.5925], ["N", 0.4996, 0.3376, 0.595], ["N", 0.6611, 0.6632, 0.5946], ["N", 0.8343, 0.0027, 0.5943], ["N", 0.6691, 0.1705, 0.593], ["N", 0.8352, 0.5061, 0.5958], ["N", 0.9998, 0.8334, 0.5946], ["N", 0.9982, 0.3352, 0.5931], ["Ga", 0.1667, 0.6667, 0.5514], ["Ga", 0.3334, 0.9994, 0.5512], ["Ga", 0.1685, 0.1687, 0.5505], ["Ga", 0.3334, 0.5003, 0.5517], ["Ga", 0.5004, 0.8343, 0.551], ["Ga", 0.5006, 0.3347, 0.5522], ["Ga", 0.6654, 0.6653, 0.5522], ["Ga", 0.8317, 0.0007, 0.551], ["Ga", 0.667, 0.1672, 0.5514], ["Ga", 0.8338, 0.5009, 0.5524], ["Ga", 0.0001, 0.8313, 0.5513], ["Ga", 0.9996, 0.3337, 0.5515], ["N", 0.0, 0.5, 0.5377], ["N", 0.1667, 0.8333, 0.5377], ["N", 0.0, 0.0, 0.5377], ["N", 0.1667, 0.3333, 0.5377], ["N", 0.3333, 0.6667, 0.5377], ["N", 0.3333, 0.1667, 0.5377], ["N", 0.5, 0.5, 0.5377], ["N", 0.6667, 0.8333, 0.5377], ["N", 0.5, 0.0, 0.5377], ["N", 0.6667, 0.3333, 0.5377], ["N", 0.8333, 0.6667, 0.5377], ["N", 0.8333, 0.1667, 0.5377], ["Ga", 0.0, 0.5, 0.4953], ["Ga", 0.1667, 0.8333, 0.4953], ["Ga", 0.0, 0.0, 0.4953], ["Ga", 0.1667, 0.3333, 0.4953], ["Ga", 0.3333, 0.6667, 0.4953], ["Ga", 0.3333, 0.1667, 0.4953], ["Ga", 0.5, 0.5, 0.4953], ["Ga", 0.6667, 0.8333, 0.4953], ["Ga", 0.5, 0.0, 0.4953], ["Ga", 0.6667, 0.3333, 0.4953], ["Ga", 0.8333, 0.6667, 0.4953], ["Ga", 0.8333, 0.1667, 0.4953], ["N", 0.1667, 0.6667, 0.4814], ["N", 0.3333, 1.0, 0.4814], ["N", 0.1667, 0.1667, 0.4814], ["N", 0.3333, 0.5, 0.4814], ["N", 0.5, 0.8333, 0.4814], ["N", 0.5, 0.3333, 0.4814], ["N", 0.6667, 0.6667, 0.4814], ["N", 0.8333, 1.0, 0.4814], ["N", 0.6667, 0.1667, 0.4814], ["N", 0.8333, 0.5, 0.4814], ["N", 0.0, 0.8333, 0.4814], ["N", 1.0, 0.3333, 0.4814], ["Ga", 0.1667, 0.6667, 0.439], ["Ga", 0.3333, 1.0, 0.439], ["Ga", 0.1667, 0.1667, 0.439], ["Ga", 0.3333, 0.5, 0.439], ["Ga", 0.5, 0.8333, 0.439], ["Ga", 0.5, 0.3333, 0.439], ["Ga", 0.6667, 0.6667, 0.439], ["Ga", 0.8333, 1.0, 0.439], ["Ga", 0.6667, 0.1667, 0.439], ["Ga", 0.8333, 0.5, 0.439], ["Ga", 0.0, 0.8333, 0.439], ["Ga", 1.0, 0.3333, 0.439], ["N", 0.0, 0.5, 0.4252], ["N", 0.1667, 0.8333, 0.4252], ["N", 0.0, 0.0, 0.4252], ["N", 0.1667, 0.3333, 0.4252], ["N", 0.3333, 0.6667, 0.4252], ["N", 0.3333, 0.1667, 0.4252], ["N", 0.5, 0.5, 0.4252], ["N", 0.6667, 0.8333, 0.4252], ["N", 0.5, 0.0, 0.4252], ["N", 0.6667, 0.3333, 0.4252], ["N", 0.8333, 0.6667, 0.4252], ["N", 0.8333, 0.1667, 0.4252], ["Ga", 0.0, 0.5, 0.3828], ["Ga", 0.1667, 0.8333, 0.3828], ["Ga", 0.0, 0.0, 0.3828], ["Ga", 0.1667, 0.3333, 0.3828], ["Ga", 0.3333, 0.6667, 0.3828], ["Ga", 0.3333, 0.1667, 0.3828], ["Ga", 0.5, 0.5, 0.3828], ["Ga", 0.6667, 0.8333, 0.3828], ["Ga", 0.5, 0.0, 0.3828], ["Ga", 0.6667, 0.3333, 0.3828], ["Ga", 0.8333, 0.6667, 0.3828], ["Ga", 0.8333, 0.1667, 0.3828], ["N", 0.1667, 0.6667, 0.3689], ["N", 0.3333, 1.0, 0.3689], ["N", 0.1667, 0.1667, 0.3689], ["N", 0.3333, 0.5, 0.3689], ["N", 0.5, 0.8333, 0.3689], ["N", 0.5, 0.3333, 0.3689], ["N", 0.6667, 0.6667, 0.3689], ["N", 0.8333, 1.0, 0.3689], ["N", 0.6667, 0.1667, 0.3689], ["N", 0.8333, 0.5, 0.3689], ["N", 0.0, 0.8333, 0.3689], ["N", 1.0, 0.3333, 0.3689], ["H", 0.3333, 1.0, 0.3468], ["H", 0.1667, 0.1667, 0.3468], ["H", 0.3333, 0.5, 0.3468], ["H", 0.5, 0.8333, 0.3468], ["H", 0.6667, 0.6667, 0.3468], ["H", 0.6667, 0.1667, 0.3468], ["H", 0.8333, 0.5, 0.3468], ["H", 0.0, 0.8333, 0.3468], ["H", 1.0, 0.3333, 0.3468], ["Ga", 0.9958, 0.5013, 0.0003], ["Ga", 0.1611, 0.8297, 0.0004], ["Ga", 0.9964, 0.9948, 0.9979], ["Ga", 0.1647, 0.3397, 0.9973], ["Ga", 0.3307, 0.6671, 0.0026], ["Ga", 0.333, 0.164, 0.9981], ["Ga", 0.4972, 0.4975, 0.0016], ["Ga", 0.6651, 0.8328, 0.0012], ["Ga", 0.4988, 0.0009, 0.0022], ["Ga", 0.6689, 0.3317, 0.0006], ["Ga", 0.8307, 0.6642, 0.0012], ["Ga", 0.8367, 0.1666, 0.9979], ["N", 0.1616, 0.6658, 0.0152], ["N", 0.3286, 0.9979, 0.0137], ["N", 0.1651, 0.1694, 0.0103], ["N", 0.33, 0.497, 0.0141], ["N", 0.4989, 0.8336, 0.0144], ["N", 0.4989, 0.3293, 0.0131], ["N", 0.6642, 0.6652, 0.015], ["N", 0.8338, 0.0006, 0.0131], ["N", 0.6709, 0.1663, 0.0145], ["N", 0.8317, 0.4993, 0.0148], ["N", 0.9959, 0.8322, 0.0146], ["N", 0.9989, 0.3342, 0.013], ["Ga", 0.1654, 0.6667, 0.0568], ["Ga", 0.3322, 0.9997, 0.0561], ["Ga", 0.1664, 0.1673, 0.0547], ["Ga", 0.3323, 0.4987, 0.0564], ["Ga", 0.5003, 0.8335, 0.0567], ["Ga", 0.4999, 0.3322, 0.0559], ["Ga", 0.6668, 0.6666, 0.0567], ["Ga", 0.834, 0.0007, 0.0557], ["Ga", 0.6685, 0.1671, 0.0563], ["Ga", 0.8336, 0.5001, 0.0567], ["Ga", 0.9995, 0.8335, 0.0563], ["Ga", 0.9998, 0.3332, 0.0556], ["N", 0.0, 0.5, 0.0701], ["N", 0.1667, 0.8333, 0.0701], ["N", 0.0, 0.0, 0.0701], ["N", 0.1667, 0.3333, 0.0701], ["N", 0.3333, 0.6667, 0.0701], ["N", 0.3333, 0.1667, 0.0701], ["N", 0.5, 0.5, 0.0701], ["N", 0.6667, 0.8333, 0.0701], ["N", 0.5, 0.0, 0.0701], ["N", 0.6667, 0.3333, 0.0701], ["N", 0.8333, 0.6667, 0.0701], ["N", 0.8333, 0.1667, 0.0701], ["Ga", 0.0, 0.5, 0.1125], ["Ga", 0.1667, 0.8333, 0.1125], ["Ga", 0.0, 0.0, 0.1125], ["Ga", 0.1667, 0.3333, 0.1125], ["Ga", 0.3333, 0.6667, 0.1125], ["Ga", 0.3333, 0.1667, 0.1125], ["Ga", 0.5, 0.5, 0.1125], ["Ga", 0.6667, 0.8333, 0.1125], ["Ga", 0.5, 0.0, 0.1125], ["Ga", 0.6667, 0.3333, 0.1125], ["Ga", 0.8333, 0.6667, 0.1125], ["Ga", 0.8333, 0.1667, 0.1125], ["N", 0.1667, 0.6667, 0.1264], ["N", 0.3333, 1.0, 0.1264], ["N", 0.1667, 0.1667, 0.1264], ["N", 0.3333, 0.5, 0.1264], ["N", 0.5, 0.8333, 0.1264], ["N", 0.5, 0.3333, 0.1264], ["N", 0.6667, 0.6667, 0.1264], ["N", 0.8333, 1.0, 0.1264], ["N", 0.6667, 0.1667, 0.1264], ["N", 0.8333, 0.5, 0.1264], ["N", 0.0, 0.8333, 0.1264], ["N", 1.0, 0.3333, 0.1264], ["Ga", 0.1667, 0.6667, 0.1688], ["Ga", 0.3333, 1.0, 0.1688], ["Ga", 0.1667, 0.1667, 0.1688], ["Ga", 0.3333, 0.5, 0.1688], ["Ga", 0.5, 0.8333, 0.1688], ["Ga", 0.5, 0.3333, 0.1688], ["Ga", 0.6667, 0.6667, 0.1688], ["Ga", 0.8333, 1.0, 0.1688], ["Ga", 0.6667, 0.1667, 0.1688], ["Ga", 0.8333, 0.5, 0.1688], ["Ga", 0.0, 0.8333, 0.1688], ["Ga", 1.0, 0.3333, 0.1688], ["N", 0.0, 0.5, 0.1827], ["N", 0.1667, 0.8333, 0.1827], ["N", 0.0, 0.0, 0.1827], ["N", 0.1667, 0.3333, 0.1827], ["N", 0.3333, 0.6667, 0.1827], ["N", 0.3333, 0.1667, 0.1827], ["N", 0.5, 0.5, 0.1827], ["N", 0.6667, 0.8333, 0.1827], ["N", 0.5, 0.0, 0.1827], ["N", 0.6667, 0.3333, 0.1827], ["N", 0.8333, 0.6667, 0.1827], ["N", 0.8333, 0.1667, 0.1827], ["Ga", 0.0, 0.5, 0.2251], ["Ga", 0.1667, 0.8333, 0.2251], ["Ga", 0.0, 0.0, 0.2251], ["Ga", 0.1667, 0.3333, 0.2251], ["Ga", 0.3333, 0.6667, 0.2251], ["Ga", 0.3333, 0.1667, 0.2251], ["Ga", 0.5, 0.5, 0.2251], ["Ga", 0.6667, 0.8333, 0.2251], ["Ga", 0.5, 0.0, 0.2251], ["Ga", 0.6667, 0.3333, 0.2251], ["Ga", 0.8333, 0.6667, 0.2251], ["Ga", 0.8333, 0.1667, 0.2251], ["N", 0.1667, 0.6667, 0.2389], ["N", 0.3333, 1.0, 0.2389], ["N", 0.1667, 0.1667, 0.2389], ["N", 0.3333, 0.5, 0.2389], ["N", 0.5, 0.8333, 0.2389], ["N", 0.5, 0.3333, 0.2389], ["N", 0.6667, 0.6667, 0.2389], ["N", 0.8333, 1.0, 0.2389], ["N", 0.6667, 0.1667, 0.2389], ["N", 0.8333, 0.5, 0.2389], ["N", 0.0, 0.8333, 0.2389], ["N", 1.0, 0.3333, 0.2389], ["H", 0.3333, 1.0, 0.261], ["H", 0.1667, 0.1667, 0.261], ["H", 0.3333, 0.5, 0.261], ["H", 0.5, 0.8333, 0.261], ["H", 0.6667, 0.6667, 0.261], ["H", 0.6667, 0.1667, 0.261], ["H", 0.8333, 0.5, 0.261], ["H", 0.0, 0.8333, 0.261], ["H", 1.0, 0.3333, 0.261], ["O", 0.051, 0.2882, 0.7072], ["Ta", 0.652, 0.6557, 0.9423], ["O", 0.6526, 0.8649, 0.8601], ["N", 0.3526, 0.8413, 0.6929], ["Ta", 0.811, 0.4995, 0.9324], ["O", 0.0045, 0.5127, 0.9586], ["O", 0.297, 0.6542, 0.9643], ["Ta", 0.9749, 0.679, 0.7366], ["O", 0.66, 0.8385, 0.6468], ["O", 0.6095, 0.7076, 0.7504], ["O", 0.611, 0.917, 0.8082], ["O", 0.5065, 0.2391, 0.8023], ["Ta", 0.7131, 0.8943, 0.8973], ["O", 0.9868, 0.9645, 0.9584], ["Ta", 0.6119, 0.2582, 0.8733], ["N", 0.4193, 0.6086, 0.798], ["O", 0.653, 0.0095, 0.6954], ["Ta", 0.3071, 0.1475, 0.919], ["O", 0.1102, 0.3506, 0.7707], ["O", 0.8177, 0.7088, 0.6482], ["O", 0.0238, 0.6706, 0.8083], ["O", 0.1581, 0.1937, 0.919], ["Ta", 0.0903, 0.2981, 0.8095], ["Ta", 0.0074, 0.8328, 0.9345], ["O", 0.7898, 0.6275, 0.8391], ["N", 0.2212, 0.9798, 0.8089], ["O", 0.8163, 0.8069, 0.914], ["Ta", 0.4199, 0.222, 0.7235], ["O", 0.4427, 0.4923, 0.6492], ["O", 0.8561, 0.5224, 0.7576], ["O", 0.2395, 0.5284, 0.6834], ["Ta", 0.4794, 0.5007, 0.8837], ["O", 0.345, 0.3109, 0.7616], ["O", 0.1409, 0.3789, 0.9558], ["O", 0.0717, 0.6149, 0.8626], ["N", 0.1773, 0.7757, 0.7548], ["Ta", 0.195, 0.6767, 0.6741], ["O", 0.118, 0.4298, 0.8368], ["O", 0.3395, 0.7902, 0.8143], ["O", 0.5408, 0.7324, 0.6964], ["O", 0.2614, 0.0149, 0.7046], ["Si", 0.623, 0.5302, 0.8307], ["N", 0.6354, 0.1485, 0.8461], ["O", 0.1232, 0.8164, 0.9614], ["O", 0.3437, 0.5065, 0.7348], ["N", 0.3619, 0.082, 0.7541], ["O", 0.8465, 0.3367, 0.6939], ["Ta", 0.4805, 0.7436, 0.83], ["Ta", 0.6859, 0.376, 0.779], ["N", 0.8402, 0.1966, 0.6492], ["Ta", 0.4045, 0.4983, 0.6888], ["O", 0.7995, 0.4199, 0.8685], ["Ta", 0.7067, 0.1091, 0.8124], ["Ta", 0.199, 0.8087, 0.7975], ["O", 0.6241, 0.9847, 0.9144], ["N", 0.812, 0.6387, 0.9597], ["O", 0.52, 0.0379, 0.9634], ["O", 0.4176, 0.3338, 0.9056], ["Ta", 0.6929, 0.2075, 0.6735], ["O", 0.3433, 0.1573, 0.9578], ["Ta", 0.341, 0.911, 0.7337], ["Si", 0.9275, 0.9576, 0.7372], ["N", 0.5001, 0.9052, 0.7464], ["Ta", 0.0066, 0.3369, 0.6699], ["N", 0.8468, 0.1676, 0.9552], ["Ta", 0.4778, 0.5408, 0.7689], ["Ta", 0.5271, 0.8677, 0.6679], ["O", 0.8606, 0.6669, 0.7048], ["Ta", 0.1825, 0.5393, 0.8762], ["Ta", 0.7464, 0.7191, 0.6847], ["O", 0.7147, 0.283, 0.9109], ["O", 0.1229, 0.3011, 0.646], ["O", 0.9576, 0.835, 0.7495], ["N", 0.5109, 0.0204, 0.648], ["O", 0.8111, 0.9856, 0.7545], ["O", 0.5165, 0.1726, 0.6954], ["O", 0.2139, 0.2332, 0.8125], ["N", 0.3184, 0.305, 0.7032], ["N", 0.8289, 0.8917, 0.7062], ["Ta", 0.3246, 0.1547, 0.7909], ["O", 0.6709, 0.3242, 0.6474], ["O", 0.5044, 0.5097, 0.9617], ["O", 0.5919, 0.3481, 0.7424], ["O", 0.9607, 0.651, 0.9142], ["O", 0.1525, 0.96, 0.91], ["O", 0.3641, 0.7173, 0.6451], ["O", 0.0782, 0.1034, 0.7408], ["O", 0.5558, 0.3904, 0.8546], ["O", 0.1946, 0.5921, 0.9152], ["Ta", 0.6734, 0.1401, 0.9403], ["N", 0.1827, 0.8262, 0.6492], ["O", 0.5919, 0.5412, 0.6975], ["O", 0.6713, 0.5161, 0.9124], ["O", 0.8185, 0.4086, 0.8112], ["O", 0.6632, 0.8094, 0.9614], ["N", 0.5371, 0.6025, 0.8462], ["O", 0.0421, 0.5102, 0.6481], ["O", 0.0732, 0.6415, 0.7052], ["O", 0.2947, 0.4445, 0.8793], ["O", 0.4441, 0.1275, 0.8949], ["Si", 0.1607, 0.5385, 0.9483], ["O", 0.3132, 0.1326, 0.6454], ["Ta", 0.0048, 0.2163, 0.9239], ["Ta", 0.9069, 0.5492, 0.8399], ["Ta", 0.1818, 0.3042, 0.7346], ["O", 0.0269, 0.35, 0.8982], ["O", 0.9011, 0.1622, 0.8151], ["O", 0.8845, 0.0656, 0.8982], ["O", 0.6887, 0.1947, 0.7789], ["Ta", 0.3273, 0.9991, 0.6673], ["N", 0.6111, 0.5, 0.794], ["Ta", 0.6438, 0.8773, 0.7314], ["O", 0.3523, 0.69, 0.8623], ["O", 0.7066, 0.3341, 0.9613], ["O", 0.5505, 0.6722, 0.9069]]}, "structure_after_r2scan": {"lattice_angstrom": [[9.567, 5.524, 0.0], [-9.567, 5.524, 0.0], [0.0, 0.0, 46.16]], "sites_fractional": [["Ga", 0.0048, 0.5034, 0.6082], ["Ga", 0.1704, 0.8343, 0.6092], ["Ga", 0.0027, 0.0029, 0.6016], ["Ga", 0.1646, 0.3339, 0.6079], ["Ga", 0.3388, 0.6736, 0.6065], ["Ga", 0.3353, 0.1671, 0.607], ["Ga", 0.4939, 0.5002, 0.6107], ["Ga", 0.668, 0.8344, 0.606], ["Ga", 0.5044, 0.0062, 0.6071], ["Ga", 0.6686, 0.3354, 0.6086], ["Ga", 0.8299, 0.67, 0.6105], ["Ga", 0.8359, 0.1719, 0.6094], ["N", 0.1688, 0.6691, 0.5937], ["N", 0.3343, 0.0004, 0.5931], ["N", 0.1695, 0.1697, 0.5934], ["N", 0.3312, 0.5013, 0.5944], ["N", 0.5045, 0.8393, 0.5924], ["N", 0.5012, 0.3377, 0.5953], ["N", 0.6627, 0.6638, 0.5946], ["N", 0.8363, 0.0044, 0.5939], ["N", 0.6711, 0.1715, 0.5933], ["N", 0.837, 0.5066, 0.596], ["N", 0.0006, 0.8335, 0.5951], ["N", 0.0004, 0.3363, 0.5934], ["Ga", 0.1669, 0.6667, 0.5517], ["Ga", 0.3336, 0.9995, 0.5515], ["Ga", 0.1686, 0.1687, 0.5508], ["Ga", 0.3334, 0.5003, 0.552], ["Ga", 0.5001, 0.8344, 0.551], ["Ga", 0.5008, 0.3347, 0.5524], ["Ga", 0.6656, 0.6651, 0.5522], ["Ga", 0.8324, 0.0013, 0.5511], ["Ga", 0.6673, 0.1673, 0.5517], ["Ga", 0.8341, 0.5009, 0.5527], ["Ga", 0.0001, 0.8313, 0.5517], ["Ga", 0.9998, 0.3339, 0.5517], ["N", 0.0, 0.5, 0.5377], ["N", 0.1667, 0.8333, 0.5377], ["N", 0.0, 0.0, 0.5377], ["N", 0.1667, 0.3333, 0.5377], ["N", 0.3333, 0.6667, 0.5377], ["N", 0.3333, 0.1667, 0.5377], ["N", 0.5, 0.5, 0.5377], ["N", 0.6667, 0.8333, 0.5377], ["N", 0.5, 0.0, 0.5377], ["N", 0.6667, 0.3333, 0.5377], ["N", 0.8333, 0.6667, 0.5377], ["N", 0.8333, 0.1667, 0.5377], ["Ga", 0.0, 0.5, 0.4953], ["Ga", 0.1667, 0.8333, 0.4953], ["Ga", 0.0, 0.0, 0.4953], ["Ga", 0.1667, 0.3333, 0.4953], ["Ga", 0.3333, 0.6667, 0.4953], ["Ga", 0.3333, 0.1667, 0.4953], ["Ga", 0.5, 0.5, 0.4953], ["Ga", 0.6667, 0.8333, 0.4953], ["Ga", 0.5, 0.0, 0.4953], ["Ga", 0.6667, 0.3333, 0.4953], ["Ga", 0.8333, 0.6667, 0.4953], ["Ga", 0.8333, 0.1667, 0.4953], ["N", 0.1667, 0.6667, 0.4814], ["N", 0.3333, 1.0, 0.4814], ["N", 0.1667, 0.1667, 0.4814], ["N", 0.3333, 0.5, 0.4814], ["N", 0.5, 0.8333, 0.4814], ["N", 0.5, 0.3333, 0.4814], ["N", 0.6667, 0.6667, 0.4814], ["N", 0.8333, 1.0, 0.4814], ["N", 0.6667, 0.1667, 0.4814], ["N", 0.8333, 0.5, 0.4814], ["N", 0.0, 0.8333, 0.4814], ["N", 1.0, 0.3333, 0.4814], ["Ga", 0.1667, 0.6667, 0.439], ["Ga", 0.3333, 1.0, 0.439], ["Ga", 0.1667, 0.1667, 0.439], ["Ga", 0.3333, 0.5, 0.439], ["Ga", 0.5, 0.8333, 0.439], ["Ga", 0.5, 0.3333, 0.439], ["Ga", 0.6667, 0.6667, 0.439], ["Ga", 0.8333, 1.0, 0.439], ["Ga", 0.6667, 0.1667, 0.439], ["Ga", 0.8333, 0.5, 0.439], ["Ga", 0.0, 0.8333, 0.439], ["Ga", 1.0, 0.3333, 0.439], ["N", 0.0, 0.5, 0.4252], ["N", 0.1667, 0.8333, 0.4252], ["N", 0.0, 0.0, 0.4252], ["N", 0.1667, 0.3333, 0.4252], ["N", 0.3333, 0.6667, 0.4252], ["N", 0.3333, 0.1667, 0.4252], ["N", 0.5, 0.5, 0.4252], ["N", 0.6667, 0.8333, 0.4252], ["N", 0.5, 0.0, 0.4252], ["N", 0.6667, 0.3333, 0.4252], ["N", 0.8333, 0.6667, 0.4252], ["N", 0.8333, 0.1667, 0.4252], ["Ga", 0.0, 0.5, 0.3828], ["Ga", 0.1667, 0.8333, 0.3828], ["Ga", 0.0, 0.0, 0.3828], ["Ga", 0.1667, 0.3333, 0.3828], ["Ga", 0.3333, 0.6667, 0.3828], ["Ga", 0.3333, 0.1667, 0.3828], ["Ga", 0.5, 0.5, 0.3828], ["Ga", 0.6667, 0.8333, 0.3828], ["Ga", 0.5, 0.0, 0.3828], ["Ga", 0.6667, 0.3333, 0.3828], ["Ga", 0.8333, 0.6667, 0.3828], ["Ga", 0.8333, 0.1667, 0.3828], ["N", 0.1667, 0.6667, 0.3689], ["N", 0.3333, 1.0, 0.3689], ["N", 0.1667, 0.1667, 0.3689], ["N", 0.3333, 0.5, 0.3689], ["N", 0.5, 0.8333, 0.3689], ["N", 0.5, 0.3333, 0.3689], ["N", 0.6667, 0.6667, 0.3689], ["N", 0.8333, 1.0, 0.3689], ["N", 0.6667, 0.1667, 0.3689], ["N", 0.8333, 0.5, 0.3689], ["N", 0.0, 0.8333, 0.3689], ["N", 1.0, 0.3333, 0.3689], ["H", 0.3333, 1.0, 0.3468], ["H", 0.1667, 0.1667, 0.3468], ["H", 0.3333, 0.5, 0.3468], ["H", 0.5, 0.8333, 0.3468], ["H", 0.6667, 0.6667, 0.3468], ["H", 0.6667, 0.1667, 0.3468], ["H", 0.8333, 0.5, 0.3468], ["H", 0.0, 0.8333, 0.3468], ["H", 1.0, 0.3333, 0.3468], ["Ga", 0.9963, 0.4986, 0.0003], ["Ga", 0.1621, 0.8279, 0.0013], ["Ga", 0.9972, 0.9928, 0.9976], ["Ga", 0.1651, 0.337, 0.9978], ["Ga", 0.3308, 0.665, 0.0023], ["Ga", 0.3344, 0.1637, 0.9992], ["Ga", 0.4981, 0.4957, 0.0014], ["Ga", 0.666, 0.8305, 0.001], ["Ga", 0.501, 0.9999, 0.0027], ["Ga", 0.6695, 0.3295, 0.9999], ["Ga", 0.8315, 0.6612, 0.0005], ["Ga", 0.8364, 0.1643, 0.996], ["N", 0.1622, 0.6632, 0.0153], ["N", 0.3303, 0.9965, 0.014], ["N", 0.1654, 0.1671, 0.0107], ["N", 0.3312, 0.4954, 0.0141], ["N", 0.4994, 0.8307, 0.0143], ["N", 0.5008, 0.3288, 0.0134], ["N", 0.6655, 0.6631, 0.0149], ["N", 0.8346, 0.9991, 0.0126], ["N", 0.6728, 0.1658, 0.0144], ["N", 0.8326, 0.4971, 0.0146], ["N", 0.996, 0.8304, 0.0145], ["N", 0.9985, 0.3314, 0.0128], ["Ga", 0.1653, 0.6661, 0.0568], ["Ga", 0.3326, 0.9996, 0.0563], ["Ga", 0.1661, 0.1669, 0.0548], ["Ga", 0.3325, 0.4985, 0.0563], ["Ga", 0.5003, 0.833, 0.0566], ["Ga", 0.5006, 0.3326, 0.0559], ["Ga", 0.667, 0.6664, 0.0565], ["Ga", 0.8341, 0.0009, 0.0552], ["Ga", 0.6692, 0.1676, 0.0561], ["Ga", 0.8335, 0.4998, 0.0564], ["Ga", 0.9989, 0.8332, 0.0562], ["Ga", 0.9992, 0.3325, 0.0554], ["N", 0.0, 0.5, 0.0701], ["N", 0.1667, 0.8333, 0.0701], ["N", 0.0, 0.0, 0.0701], ["N", 0.1667, 0.3333, 0.0701], ["N", 0.3333, 0.6667, 0.0701], ["N", 0.3333, 0.1667, 0.0701], ["N", 0.5, 0.5, 0.0701], ["N", 0.6667, 0.8333, 0.0701], ["N", 0.5, 0.0, 0.0701], ["N", 0.6667, 0.3333, 0.0701], ["N", 0.8333, 0.6667, 0.0701], ["N", 0.8333, 0.1667, 0.0701], ["Ga", 0.0, 0.5, 0.1125], ["Ga", 0.1667, 0.8333, 0.1125], ["Ga", 0.0, 0.0, 0.1125], ["Ga", 0.1667, 0.3333, 0.1125], ["Ga", 0.3333, 0.6667, 0.1125], ["Ga", 0.3333, 0.1667, 0.1125], ["Ga", 0.5, 0.5, 0.1125], ["Ga", 0.6667, 0.8333, 0.1125], ["Ga", 0.5, 0.0, 0.1125], ["Ga", 0.6667, 0.3333, 0.1125], ["Ga", 0.8333, 0.6667, 0.1125], ["Ga", 0.8333, 0.1667, 0.1125], ["N", 0.1667, 0.6667, 0.1264], ["N", 0.3333, 1.0, 0.1264], ["N", 0.1667, 0.1667, 0.1264], ["N", 0.3333, 0.5, 0.1264], ["N", 0.5, 0.8333, 0.1264], ["N", 0.5, 0.3333, 0.1264], ["N", 0.6667, 0.6667, 0.1264], ["N", 0.8333, 1.0, 0.1264], ["N", 0.6667, 0.1667, 0.1264], ["N", 0.8333, 0.5, 0.1264], ["N", 0.0, 0.8333, 0.1264], ["N", 1.0, 0.3333, 0.1264], ["Ga", 0.1667, 0.6667, 0.1688], ["Ga", 0.3333, 1.0, 0.1688], ["Ga", 0.1667, 0.1667, 0.1688], ["Ga", 0.3333, 0.5, 0.1688], ["Ga", 0.5, 0.8333, 0.1688], ["Ga", 0.5, 0.3333, 0.1688], ["Ga", 0.6667, 0.6667, 0.1688], ["Ga", 0.8333, 1.0, 0.1688], ["Ga", 0.6667, 0.1667, 0.1688], ["Ga", 0.8333, 0.5, 0.1688], ["Ga", 0.0, 0.8333, 0.1688], ["Ga", 1.0, 0.3333, 0.1688], ["N", 0.0, 0.5, 0.1827], ["N", 0.1667, 0.8333, 0.1827], ["N", 0.0, 0.0, 0.1827], ["N", 0.1667, 0.3333, 0.1827], ["N", 0.3333, 0.6667, 0.1827], ["N", 0.3333, 0.1667, 0.1827], ["N", 0.5, 0.5, 0.1827], ["N", 0.6667, 0.8333, 0.1827], ["N", 0.5, 0.0, 0.1827], ["N", 0.6667, 0.3333, 0.1827], ["N", 0.8333, 0.6667, 0.1827], ["N", 0.8333, 0.1667, 0.1827], ["Ga", 0.0, 0.5, 0.2251], ["Ga", 0.1667, 0.8333, 0.2251], ["Ga", 0.0, 0.0, 0.2251], ["Ga", 0.1667, 0.3333, 0.2251], ["Ga", 0.3333, 0.6667, 0.2251], ["Ga", 0.3333, 0.1667, 0.2251], ["Ga", 0.5, 0.5, 0.2251], ["Ga", 0.6667, 0.8333, 0.2251], ["Ga", 0.5, 0.0, 0.2251], ["Ga", 0.6667, 0.3333, 0.2251], ["Ga", 0.8333, 0.6667, 0.2251], ["Ga", 0.8333, 0.1667, 0.2251], ["N", 0.1667, 0.6667, 0.2389], ["N", 0.3333, 1.0, 0.2389], ["N", 0.1667, 0.1667, 0.2389], ["N", 0.3333, 0.5, 0.2389], ["N", 0.5, 0.8333, 0.2389], ["N", 0.5, 0.3333, 0.2389], ["N", 0.6667, 0.6667, 0.2389], ["N", 0.8333, 1.0, 0.2389], ["N", 0.6667, 0.1667, 0.2389], ["N", 0.8333, 0.5, 0.2389], ["N", 0.0, 0.8333, 0.2389], ["N", 1.0, 0.3333, 0.2389], ["H", 0.3333, 1.0, 0.261], ["H", 0.1667, 0.1667, 0.261], ["H", 0.3333, 0.5, 0.261], ["H", 0.5, 0.8333, 0.261], ["H", 0.6667, 0.6667, 0.261], ["H", 0.6667, 0.1667, 0.261], ["H", 0.8333, 0.5, 0.261], ["H", 0.0, 0.8333, 0.261], ["H", 1.0, 0.3333, 0.261], ["O", 0.0574, 0.292, 0.7084], ["Ta", 0.6589, 0.6493, 0.9424], ["O", 0.6638, 0.8562, 0.8588], ["N", 0.3581, 0.8421, 0.6935], ["Ta", 0.82, 0.487, 0.9309], ["O", 0.0031, 0.5032, 0.9585], ["O", 0.2936, 0.6445, 0.9643], ["Ta", 0.9834, 0.6767, 0.7377], ["O", 0.6661, 0.8492, 0.6453], ["O", 0.6182, 0.7097, 0.7493], ["O", 0.5897, 0.9253, 0.8129], ["O", 0.514, 0.249, 0.8026], ["Ta", 0.7239, 0.8822, 0.8961], ["O", 0.9953, 0.9659, 0.9578], ["Ta", 0.6187, 0.2764, 0.8793], ["N", 0.441, 0.6122, 0.7975], ["O", 0.6595, 0.0134, 0.6956], ["Ta", 0.3217, 0.1347, 0.9206], ["O", 0.1115, 0.341, 0.7729], ["O", 0.8127, 0.699, 0.6492], ["O", 0.0255, 0.694, 0.812], ["O", 0.1844, 0.1957, 0.9215], ["Ta", 0.0821, 0.2708, 0.8107], ["Ta", 0.0116, 0.8247, 0.9351], ["O", 0.7971, 0.6418, 0.8397], ["N", 0.2688, 0.9799, 0.8125], ["O", 0.8273, 0.7962, 0.9145], ["Ta", 0.4223, 0.2204, 0.7236], ["O", 0.4512, 0.4938, 0.6497], ["O", 0.8697, 0.5194, 0.7594], ["O", 0.2391, 0.5258, 0.683], ["Ta", 0.4952, 0.4881, 0.8827], ["O", 0.3518, 0.3099, 0.7615], ["O", 0.1422, 0.3698, 0.9564], ["O", 0.0759, 0.5823, 0.86], ["N", 0.1836, 0.7706, 0.7561], ["Ta", 0.2028, 0.6813, 0.6743], ["O", 0.15, 0.403, 0.839], ["O", 0.3185, 0.7415, 0.8153], ["O", 0.5492, 0.738, 0.6963], ["O", 0.2722, 0.0173, 0.7055], ["Si", 0.6345, 0.5386, 0.8296], ["N", 0.6331, 0.1643, 0.8511], ["O", 0.1235, 0.808, 0.9626], ["O", 0.3427, 0.504, 0.7344], ["N", 0.3675, 0.0801, 0.7543], ["O", 0.8537, 0.3378, 0.6944], ["Ta", 0.4814, 0.7368, 0.8313], ["Ta", 0.6929, 0.3779, 0.7786], ["N", 0.8464, 0.1984, 0.6497], ["Ta", 0.4029, 0.4912, 0.6891], ["O", 0.8044, 0.4426, 0.8731], ["Ta", 0.6982, 0.1161, 0.8171], ["Ta", 0.2051, 0.7991, 0.7992], ["O", 0.6361, 0.9705, 0.9134], ["N", 0.8214, 0.6372, 0.959], ["O", 0.5313, 0.0256, 0.9641], ["O", 0.4294, 0.2813, 0.8911], ["Ta", 0.7, 0.2103, 0.6738], ["O", 0.3521, 0.1572, 0.9594], ["Ta", 0.3458, 0.9075, 0.7347], ["Si", 0.9344, 0.9546, 0.7365], ["N", 0.5054, 0.9038, 0.7476], ["Ta", 0.0151, 0.3404, 0.6706], ["N", 0.8483, 0.1599, 0.9534], ["Ta", 0.4898, 0.5413, 0.7677], ["Ta", 0.536, 0.8696, 0.6677], ["O", 0.857, 0.6519, 0.7068], ["Ta", 0.1903, 0.5189, 0.8767], ["Ta", 0.7495, 0.7089, 0.6864], ["O", 0.7589, 0.2969, 0.9118], ["O", 0.1277, 0.3004, 0.6465], ["O", 0.9656, 0.8332, 0.7496], ["N", 0.5156, 0.0224, 0.6485], ["O", 0.8186, 0.9825, 0.754], ["O", 0.5233, 0.1756, 0.6955], ["O", 0.1874, 0.1851, 0.8102], ["N", 0.3188, 0.3005, 0.7035], ["N", 0.8379, 0.8864, 0.7056], ["Ta", 0.3326, 0.145, 0.7916], ["O", 0.6761, 0.3262, 0.6479], ["O", 0.5089, 0.503, 0.9615], ["O", 0.599, 0.3471, 0.7426], ["O", 0.967, 0.6488, 0.914], ["O", 0.1736, 0.9529, 0.9119], ["O", 0.3699, 0.719, 0.6456], ["O", 0.084, 0.1009, 0.7401], ["O", 0.5772, 0.4007, 0.8524], ["O", 0.1875, 0.5767, 0.9149], ["Ta", 0.6673, 0.1272, 0.9376], ["N", 0.1891, 0.8291, 0.6498], ["O", 0.5867, 0.5367, 0.7003], ["O", 0.6616, 0.491, 0.9133], ["O", 0.8231, 0.4143, 0.8141], ["O", 0.6672, 0.8002, 0.9616], ["N", 0.5327, 0.5908, 0.8467], ["O", 0.0461, 0.5114, 0.6485], ["O", 0.0802, 0.6442, 0.7055], ["O", 0.3133, 0.438, 0.8864], ["O", 0.5037, 0.1309, 0.9114], ["Si", 0.159, 0.5267, 0.9482], ["O", 0.317, 0.1336, 0.6459], ["Ta", 0.0145, 0.1994, 0.9247], ["Ta", 0.9082, 0.5536, 0.8414], ["Ta", 0.1845, 0.3041, 0.7365], ["O", 0.0392, 0.3304, 0.8982], ["O", 0.8891, 0.1577, 0.8195], ["O", 0.9013, 0.0496, 0.8987], ["O", 0.694, 0.1995, 0.7819], ["Ta", 0.3357, 0.0025, 0.6676], ["N", 0.6259, 0.5076, 0.7931], ["Ta", 0.6497, 0.8797, 0.7312], ["O", 0.3598, 0.6779, 0.8645], ["O", 0.7058, 0.3301, 0.9609], ["O", 0.57, 0.6663, 0.9056]]}, "definitions": "The barrier for holes is the channel's valence edge less the insulator's, and that for electrons is the insulator's conduction edge less the channel's. By our own rule, the glass's valence edge passes over one filled level for every 20 anions, which in oxides usually puts it 0.2 to 0.7 eV under the highest, and with nitrogen can put it further. Its conduction edge passes over up to as many empty levels that are spread over fewer than ten atoms.", "run_times": ["r²SCAN and HSE06 on the channel's crystal (4 atoms): 11 s on 16 vCPUs (Intel Xeon).", "melt, quench and vibrations of the glass with PET-MAD, 6 runs (100 atoms): 990 to 1,736 s each on 4 vCPUs (AMD EPYC, Intel Xeon).", "r²SCAN relaxation of the glass in the DFT code, 6 runs (100 atoms): 246 to 789 s each on 16 vCPUs (Intel Xeon).", "levels of the glass in the DFT code, once with HSE06 and twice with dielectric-dependent PBE0, 6 runs (100 atoms): 361 to 984 s each on 16 vCPUs (Intel Xeon).", "melt and quench of the insulator on the channel with PET-MAD, 10 runs (283 atoms): 893 to 1,478 s each on 16 vCPUs (AMD EPYC, Intel Xeon).", "r²SCAN relaxation of the stack in the DFT code, 10 runs (373 atoms): 427 to 1,465 s each on 16 vCPUs (Intel Xeon)."]}